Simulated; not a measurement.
{"formula": "EuPb", "space_group": "P4/mmm", "property": "magnetic ground state among collinear orders", "method": {"name": "r²SCAN", "program": "dft", "known_error": "On compounds whose moments are Eu's in our tests, it told rightly whether a magnet has a net moment or is an antiferromagnet in 40 of 65, gave a net moment to 25 of the 51 antiferromagnets, and gave moments to all 6 that have no magnetic order. Its competing phases and elements may have used one too. Put on one zero, their energies agreed within 0.13 meV per atom in nine of ten, but about one magnetic run in fifty ended in another state."}, "notes": ["The moments are spins alone, and a site's is that within a sphere whose radius is about 0.4 of its atom's shortest bond.", "The values with spin–orbit coupling rest on a further run, with no atom moved and the spins started along c. All the others leave it out.", "r²SCAN puts Eu's filled 4f levels too high, which narrows the gap of a compound of divalent Eu or closes it, and its volume can be 5% too small.", "r²SCAN can choose the wrong magnetic order in a metal."], "caution": "Some of these results are doubtful; see the notes after them.", "structure": {"cell": {"a": 3.668, "c": 4.643}, "sites": [["Eu", "1a", 0, 0, 0], ["Pb", "1d", 0.5, 0.5, 0.5]], "relaxed_in": "r²SCAN", "starting_structure": "a measured one from the Crystallography Open Database"}, "values": {"magnetic_order": "antiferromagnetic", "kind_of_order_is_decided_in_this_method": true, "net_moment_μB_per_formula_unit": 0.0, "site_moments_μB": {"Eu": [6.97, -6.97]}, "with_spin_orbit": {"sizes_of_spin_moments_μB": {"Eu": 6.94}}, "without_it_on_the_same_k_points": {"sizes_of_spin_moments_μB": {"Eu": 6.97}}, "list_of_orders": [{"order": "the ground state's order (spins opposed in none of the Eu–Eu pairs at 3.67 Å and all at 4.64 Å)", "energy_meV_per_magnetic_atom": -41}, {"order": "spins opposed in half of the Eu–Eu pairs at 3.67 Å and none at 4.64 Å", "energy_meV_per_magnetic_atom": -23}, {"order": "spins opposed in all of the Eu–Eu pairs at 3.67 Å and all at 4.64 Å", "energy_meV_per_magnetic_atom": -3.5}, {"order": "parallel spins", "energy_meV_per_magnetic_atom": 0}]}, "ground_state": {"method": "r²SCAN", "program": "dft", "energy_above_hull_meV_per_atom": 0}, "notes_on_the_results": {"notes": ["By their coarse meshes of k-points, the list's energies can be several meV off.", "Spins are parallel out to 3.67 Å, and opposed in all of the Eu–Eu pairs at 4.64 Å and in none at 5.19 Å. The spins form alternating (001) layers, 4.6 Å apart.", "This is the lowest state found from six collinear starts. The list's distances and energies, per Eu, are from rougher runs with fewer k-points, on the structure relaxed from parallel spins. With the two compared states relaxed and with the full k-points, this state lies 41 meV per Eu below parallel spins. The list leaves out further states, from +3.7 up.", "Spin–orbit coupling takes the ground state's density of states at the Fermi level from 0.42 to 0.52 per eV per atom."]}}